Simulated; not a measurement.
{"property": "capture of carriers at a defect's level", "host": "hafnon, HfSiO₄", "formula": "HfSiO4", "space_group": "I4_1/amd", "defect": "a vacancy of Si", "symbol": "v_Si", "level": "(-1/-2)", "method": "Every value is calculated by DFT, and not measured, in our plane-wave PAW DFT code. Each is under its method's name: the screened hybrid HSE06; DD-r²SCAN, which is r²SCAN with a share of 1/ε∞ = 0.269 of unscreened exact exchange; the middle-range hybrid HISS; or plain r²SCAN, whose gap is too narrow. The cell has 180 sites, on r²SCAN's lattice, with one mean-value k-point and smooth cutoffs centred on 510 eV (HSE06 and HISS) and 540 eV (DD-r²SCAN and r²SCAN). Each charge's start came from a search of many sites, shapes and spins in r²SCAN and HSE06, on an earlier build. HSE06 relaxed those starts. To find two states that a downhill path joins, one charge's structure is then given the other charge and relaxed. Each method relaxed both states at those spins, and followed each along the line through the minima, with closed shells kept unpolarised. Lower electronic states were searched for at both minima's structures, and not at the other points. The points take a looser SCF tolerance than the default, which moved a test's energy by under 0.2 meV. Where the carrier leaves its orbital on the defect, the difference of the two curves is extended as a straight line. Levels have Kumagai and Oba's correction (Phys. Rev. B 89, 195205), and count from that method's own band edges. The ions beyond the cell are added, as a second vibration that a point charge displaces, to the relaxation energies, Huang–Rhys factors, light, barriers and cross-sections. Cross-sections follow Alkauskas, Yan and Van de Walle (Phys. Rev. B 90, 075202), on each method's anharmonic curves. All take HSE06's electron–phonon coupling with the bands within 26 meV of the edge, uncorrected for the cell's charge, and a point charge's Sommerfeld factor at HSE06's harmonic mean mass. That analysis is by our own code. There is no spin–orbit coupling, dispersion term, vibrational entropy or narrowing of the gap by vibrations.", "lab_check": {"result": "This kind missed most of the marks that were set before it was compared with measurements. Only its levels passed. The figures are HSE06's, mostly for Si, Ge and GaN, and no gate oxide or silicon nitride was checked.", "levels": "Passed in HSE06 and DD-r²SCAN, and missed in the other two. 55 of 57 were found, and missed by 0.13 eV on average (10% of the gap), and by up to 0.67. DD-r²SCAN's missed by 0.13, HISS's by 0.18 and r²SCAN's by 0.28. Differences within a host missed by 0.14 eV, which is 90% of their mean size, though those over 0.2 eV had the right sign in 93% of pairs. The only three in oxides (Ga₂O₃ and ZnO) were all about 0.4 eV too shallow (34 to 71% of their depth). HSE06's gaps of GaN and AlN are 8% too narrow, and the other hybrids' 5 to 16% too wide. Oxides' gaps may be further off.", "relaxation_energies": "Missed. 20 were too large by 0.17 eV on average (53% of the measured mean), as an offset and not a factor, and the other hybrids' were larger still. In GaN about 0.07 eV of that comes from how the measured ones are defined. Changes within a host were good to 28%, and those over 0.1 eV had the right sign in 96% of pairs. Ten phonon energies were 37% too low, largely as they leave out the ions beyond the cell.", "light": "Missed. All 16 energies were too low, by 0.45 eV on average (17%; DD-r²SCAN's missed by 12% and HISS's by 11%) and by up to 1.3 in ZnO, though changes over 0.2 eV within a host all had the right sign. Ten widths in GaN were within 11% on average, but their order was unreliable.", "cross_sections": "Missed badly. 30 of 44 got a value. The 16 that release under three times their relaxation energy were off by a median factor of 10, and by up to 10⁵. The other 14 were off by a median factor of about 6,000, and by up to 10¹⁰ or more, nearly all too low, as were all 7 at attractive centres.", "barriers": "Missed. The cross-sections' own had a value for only 11, which missed by 0.02 eV on average, or as much as their size. Of the 16 classical barriers on the curves, 8 were under 0.1 eV, and the rest were 0.12 to 2.3 eV. So a high barrier or a small cross-section here doesn't show that the real capture is slow."}, "known_error": "A random sample, of 69 levels of 25 defects, was repeated in HSE06 in a cell about twice as large, at one k-point. In gaps over 2 eV the levels moved by 0.3% of the gap on average, the relaxation energies by 1.5% of their mean and the barriers by 5% of theirs. In narrower gaps those were 1.3%, 7% and 27%, the last mostly in a few cases. Cross-sections typically moved under twofold, but at worst by over 10⁵ (in Ge). By the later, fuller set of those repeats, about one in nine distances between the minima, and one in seven Huang–Rhys factors, moved by 10% or more. Searching 26 crossings in all coordinates changed their barriers by about 20% of their mean, and lowered 5 by over 0.1 eV. In a small cell, VASP's HSE06 repeated 172 sums of the two relaxation energies to 0.3% of their mean in the wider gaps, and to 0.5% in the narrower. In one more it ended in another electronic state, and was 55% higher. A barrier that rests on an extended curve is rough. Searching 61 defects again, with three times the random moves, found a lower state at 7 of their 183 stable charges (4%).", "definitions": "Q is the mass-weighted distance along the straight line from the higher charge's minimum (x = 0) to the lower's (x = 1). A charge's relaxation energy is its energy at the other's structure above its own minimum. Its phonon energy is from the cell's curvature along Q about that minimum, and its Huang–Rhys factor counts the phonons in its relaxation. A barrier on the curves is the least classical energy at which the two states meet, with the carrier at its band's edge. Tunnelling or a crossing off the line can make a real activation energy far lower, and a repulsive centre's field adds to it. Marcus's is (released − λ)²/4λ, for the mean relaxation energy λ, where the two are within twofold. A capture is inverted if it releases more than the final charge's relaxation energy. Light's energies are vertical ones, between the level and that band's edge. They're given where they lie in the gap and both charges keep the carrier on the defect, and don't show that it glows. A width is at half height, for a Gaussian. It takes one vibration along the line for all those in the cell, and so is narrower than they would give wherever soft and stiff ones both take part. A cross-section is for direct capture by many phonons alone, into one final structure, and is the coefficient over √(3kT/m), with the density-of-states mass. It leaves out capture through excited or hydrogen-like states, other vibrations, Auger capture and light, so a real one can be far larger. The carrier is taken to be in its band, though many oxides trap holes by themselves. A host's atom between the sites, with an empty site beside it, has sometimes just swung aside by about 1 Å, with its bonds whole. A small v is a vacancy.", "notes_with_values_in_HSE06_unless_they_name_another_method": ["Some of these results are doubtful; see the notes after them."], "band_gap_eV": {"HSE06": 7.24, "DD-r²SCAN": 8.59, "HISS": 8.21, "r²SCAN": 5.99}, "level_above_valence_band_eV": {"HSE06": 2.27, "DD-r²SCAN": 3.14, "HISS": 3.01, "r²SCAN": 1.44}, "distance_between_the_minima_u½Å": {"HSE06": 3.98, "DD-r²SCAN": 4.03, "HISS": 4.01, "r²SCAN": 3.55}, "longest_move_of_an_atom_Å": {"HSE06": 0.2, "DD-r²SCAN": 0.2, "HISS": 0.2, "r²SCAN": 0.18}, "part_of_each_relaxation_energy_from_ions_beyond_the_cell_eV": 0.31, "states": [{"charge": -1, "net_spin_μB": 1, "structure_in_HSE06": "A 4-fold site of Si is empty."}, {"charge": -2, "net_spin_μB": 2, "structure_in_HSE06": "A 4-fold site of Si is empty."}], "electron_capture": {"reaction": "v_Si(-1) + e⁻ → v_Si(-2)", "centre": "repulsive", "energy_released_eV": {"HSE06": 4.97, "DD-r²SCAN": 5.44, "HISS": 5.2, "r²SCAN": 4.55}}, "hole_capture": {"reaction": "v_Si(-2) + h⁺ → v_Si(-1)", "centre": "attractive", "energy_released_eV": {"HSE06": 2.27, "DD-r²SCAN": 3.14, "HISS": 3.01, "r²SCAN": 1.44}}, "agreement_between_methods": {"the_level_lies": {"in the gap's lower half": "HSE06, DD-r²SCAN, HISS and r²SCAN"}}, "atoms_in_HSE06": {"bonds_and_near_distances_that_change_most_Å_from_-1_to_-2": ["O9–Hf2 2.090 → 2.251", "Hf2–O3 2.080 → 1.926", "Hf1–O8 2.269 → 2.414", "O3–Hf1 2.128 → 1.987", "Hf1–O7 2.274 → 2.406", "O10–Hf2 2.236 → 2.366", "O2–O3 3.156 → 3.064"], "shortest_distances_between_a_vacancy's_neighbours_Å": ["O–O 2.56 → 2.58 (2.43 in the perfect crystal)", "O–O 2.59 → 2.58 (2.43 in the perfect crystal)", "O–O 3.07 → 3.06 (2.75 in the perfect crystal)", "O–O 3.08 → 3.07 (2.75 in the perfect crystal)", "O–O 3.16 → 3.06 (2.75 in the perfect crystal)", "O–O 3.16 → 3.14 (2.75 in the perfect crystal)"], "columns": "atom | place at x = 0, in Å from the defect's middle | move to x = 1, in Å | moments at x = 0 and 1, in μB | Bader charges likewise", "nearest_atoms": ["O1 | -1.25 0.00 -1.19 | -0.02 0.04 -0.03 | 0.01 0.03 | -1.24 -1.24", "O2 | 1.31 0.00 -1.27 | 0.00 0.00 0.00 | -0.81 0.82 | -0.76 -0.76", "O3 | 0.01 -1.29 1.30 | 0.03 0.03 -0.08 | 0.82 0.03 | -0.75 -1.24", "O4 | 0.01 1.30 1.30 | -0.01 0.01 -0.03 | 0.82 0.82 | -0.75 -0.76", "Hf1 | -0.01 0.00 2.99 | 0.01 -0.13 -0.14 | 0.03 0.01 | 2.84 2.82", "Hf2 | -0.01 -3.37 1.48 | 0.01 0.20 0.03 | 0.02 0.00 | 2.83 2.79", "O5 | 2.06 0.01 -3.36 | 0.00 0.00 0.00 | -0.09 0.08 | -1.50 -1.51", "O6 | 0.01 -2.09 3.39 | -0.02 -0.03 0.12 | 0.09 0.00 | -1.50 -1.55", "O7 | 1.21 0.00 4.91 | 0.02 -0.02 0.01 | 0.00 0.00 | -1.54 -1.55", "O8 | -1.22 0.00 4.91 | -0.02 -0.02 0.01 | 0.00 0.00 | -1.54 -1.55", "O9 | 0.00 -5.41 1.07 | 0.01 0.04 0.01 | 0.00 0.00 | -1.54 -1.56", "O10 | 0.00 -4.52 3.40 | 0.00 -0.02 0.04 | 0.00 0.00 | -1.54 -1.55"]}, "host_crystal": {"primitive_cell_Å": ["3.2906 3.2906 2.9854", "-3.2906 -3.2906 2.9854", "3.2906 -3.2906 -2.9854"], "supercell_matrix": [[3, 1, 1], [-1, 0, 2], [-2, -3, -2]], "nearest_image_Å": 13.7, "means_over_directions_in_r²SCAN": {"optical_permittivity": 3.72, "static_permittivity": 11.6, "mean_longitudinal_optical_phonon_meV": 95}, "masses_of_one_band_and_valley_in_HSE06": {"electron": {"density_of_states": 6.1, "harmonic_mean": 2.6}, "hole": {"density_of_states": 3.6, "harmonic_mean": 2.3}}}, "notes_on_the_results": {"notes_with_values_in_HSE06_unless_they_name_another_method": ["This v_Si(-1) lies 1.25 eV above the lowest that was found at that charge, and so is metastable. The level between the two charges' lowest states is at 3.52 eV from the valence band's edge.", "v_Si(-1) has opposed moments, and may be a broken-symmetry stand-in for its true spin state.", "v_Si(-2) is never the lowest charge (a negative U), by at least 0.47 eV: -1 and -4 are equal at 3.05 eV from the valence band's edge.", "In the search for starts v_Si(-2) had another spin within 0.1 eV, so its spin is undecided.", "In HSE06, DD-r²SCAN, HISS and r²SCAN the carrier couldn't be followed, since in HSE06 another atom's moment also reverses between the two states, so there are no curves."]}, "run_times": ["HSE06 relaxation and search for lower electronic states in our DFT code, 4 runs (179 atoms): 37 to 80 s each on one H200.", "HSE06 in our DFT code: both charges' relaxations, the points of both curves, and the searches for lower electronic states (179 atoms): 385 s on one H200.", "HSE06 relaxation of the perfect supercell, and band edges in the primitive cell, in our DFT code (180 atoms): 23 s on one H200.", "HSE06 electron–phonon couplings with the band edges in our DFT code (179 atoms): 239 s on one H200.", "DD-r²SCAN in our DFT code: both charges' relaxations, the points of both curves, and the searches for lower electronic states (179 atoms): 615 s on one H200.", "DD-r²SCAN relaxation of the perfect supercell, and band edges in the primitive cell, in our DFT code (180 atoms): 21 s on one H200.", "HISS in our DFT code: both charges' relaxations, the points of both curves, and the searches for lower electronic states (179 atoms): 534 s on one H200.", "HISS relaxation of the perfect supercell, and band edges in the primitive cell, in our DFT code (180 atoms): 57 s on one H200.", "r²SCAN in our DFT code: both charges' relaxations, the points of both curves, and the searches for lower electronic states (179 atoms): 1,653 s on 32 vCPUs (AMD EPYC).", "r²SCAN relaxation of the perfect supercell, and band edges in the primitive cell, in our DFT code (180 atoms): 29 s on 32 vCPUs (AMD EPYC)."]}